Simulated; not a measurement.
{"title": "The residual resistivity of TiSi2 (C54) with Mo on sites of Ti, 6.2 for each 100 of all its sites, which is 19% of its Ti sites", "composition, at.%": {"Ti": 27.1, "Si": 66.7, "Mo": 6.2}, "the perfect crystal": "TiSi2 (C54), Fddd (70)", "series": ["The residual resistivity of TiSi2 (C54) with Mo on sites of Ti", "The residual resistivity of TiSi2 (C54) with defects, about 6 for each 100 of all the crystal's sites", "The residual resistivity of silicides with Mo on sites of the other element, about 6 for each 100 of all the crystal's sites"], "method": "The Kubo–Greenwood formula, summed by our own script on the levels and velocities of plane-wave PAW DFT in VASP 6.6.1, in r²SCAN, PBEsol and LDA, all on structures that PBEsol relaxed at 400 eV on 2×2×2 k-points. Each method has one self-consistent run on each cell, on 8 other inequivalent k-points, at 400 eV, with a Gaussian smearing of 0.1 eV and the PBE PAW datasets Si, Ti_pv and Mo. The runs have no spin, and no moments were tried. A periodic cell conducts perfectly by itself, so each one's conductivity, as a mean over directions, was summed with an added scattering rate η of 0.1 to 0.5 eV (a Lorentzian's half width), and fitted to 1/(ρ + aη) + cη. The result is the cells' mean ρ, and the extrapolation is our own. The atoms are at rest, so it leaves out phonons, as well as grain boundaries, surfaces, spin–orbit coupling and localisation beyond the cell.", "structures found by": "Three supercells of different shapes each had 70 Ti and 140 Si sites. In each, 13 random Ti atoms were replaced by Mo. Each cell was shaken and relaxed on the learned potential PET-MAD, and PBEsol then relaxed its atoms and its cell. The disorder is frozen in, and wasn't annealed. We didn't calculate whether the crystal would hold so much, or would hold it in this form, so a real film may instead have other defects, clusters or a second phase.", "our tests": "We compared about 680 of our results with about 3 defects for each 100 sites, in PBEsol, with the dilute limit by another method and program, which they needn't match exactly. In hosts with ample carriers, about 530 defects with no spin gave a median of 0.99 times that limit, with four fifths between 0.78 and 1.22 times, and all between 0.3 and 2.5. Another 70 weak scatterers, whose limit is under 5 µΩ·cm, gave 0.8 to 2.3 times, and 34 that were run with spin 0.2 to 1.9. In semimetals and other hosts with few carriers, 46 gave 0.1 to 3.3 times. That leaves out the cases that we call unresolved and ten whose guests lay in another place, and no larger amount was compared. The functionals share these errors, so their spread is no bound on them.", "lab check": "This method narrowly passed its lab check on crystals. r²SCAN (or PBEsol, for three with moments) was off by a factor of 1.32 on average, where our limit for passing is 1.35, against the measured residual resistivities of 21 crystals with 2 to 26% of vacancies or solutes. It gave 0.6 to 1.3 times the measured value, but 3.5 times for one nitride whose perfect crystal is unstable. It put in the right order all ten pairs that differ only in amount, and whose measured values differ by over 20%. None had interstitials or exchanged atoms, and none was of NiAl, TiN, Ru, Mo, Rh or Ir.", "doubts": ["Some of these results are doubtful; see the notes after them."], "results": {"r²SCAN": {"the residual resistivity, in µΩ·cm": 50.4, "the same from each cell alone, µΩ·cm": [54.5, 43.8, 53.0], "the same from η of 0.2 to 0.6 eV, µΩ·cm": 61.1, "the same for the perfect crystal, which should give zero, µΩ·cm": 1.1, "states at the Fermi level, per eV and atom": 0.23, "the perfect crystal's states there": 0.36}, "PBEsol": {"the residual resistivity, in µΩ·cm": 49.1, "the same from each cell alone, µΩ·cm": [52.5, 42.8, 52.1], "the same from η of 0.2 to 0.6 eV, µΩ·cm": 60.5, "the same for the perfect crystal, which should give zero, µΩ·cm": 1.4, "states at the Fermi level, per eV and atom": 0.24, "the perfect crystal's states there": 0.39}, "LDA": {"the residual resistivity, in µΩ·cm": 48.7, "the same from each cell alone, µΩ·cm": [52.2, 42.3, 51.6], "the same from η of 0.2 to 0.6 eV, µΩ·cm": 60.1, "the same for the perfect crystal, which should give zero, µΩ·cm": 1.4, "states at the Fermi level, per eV and atom": 0.24, "the perfect crystal's states there": 0.4}}, "the methods' range, as % of their mean": 3, "the resistivity over the number of defects for each 100 of all the sites, µΩ·cm": {"r²SCAN": 8.1, "PBEsol": 7.9, "LDA": 7.9}, "each element's rough share of the states at the Fermi level within the atoms' spheres, in r²SCAN, %": {"Ti": 66, "Si": 16, "Mo": 18}, "the relaxed cells, in PBEsol": {"density, g/cm³": 4.58, "the perfect crystal's density, g/cm³": 4.18, "swelling over the perfect crystal with as many sites, % by volume (unsure by 0.5 points or more)": -0.9, "the largest principal strain of any cell against the perfect crystal, at equal volumes, % (unsure by up to 2 points)": 0.3, "rms move of the atoms from their sites, Å": 0.02, "shortest and typical distance from an atom of the first element to the nearest of the second, Å": {"Mo–Mo": [3.17, 4.16], "Mo–Ti": [3.13, 3.16], "Mo–Si": [2.52, 2.54], "Ti–Ti": [3.13, 3.16], "Ti–Si": [2.51, 2.53], "Si–Si": [2.48, 2.5]}}, "the first cell": {"vectors, Å": [[-4.727, -12.232, 4.253], [4.729, 4.072, 12.747], [-11.823, 8.154, 4.246]], "atoms, Å": [["Si", -15.36, -3.37, 10.63], ["Si", -3.54, -8.9, 6.38], ["Si", -14.18, -2.76, 12.75], ["Si", -2.35, -5.41, 8.5], ["Si", -3.54, -3.35, 6.37], ["Si", -3.56, -0.71, 6.36], ["Si", -2.37, -2.75, 8.51], ["Si", -2.36, 2.77, 8.51], ["Si", -1.18, 0.7, 6.39], ["Si", -1.18, 3.35, 6.37], ["Si", -0.02, 1.33, 8.51], ["Si", -4.74, -5.41, 12.75], ["Si", -3.54, -7.38, 10.62], ["Si", -3.54, -4.85, 10.62], ["Si", -2.36, -6.83, 12.75], ["Si", -2.37, -1.34, 12.74], ["Si", -1.18, -3.34, 10.63], ["Si", -1.19, -0.72, 10.62], ["Si", 0.0, -2.74, 12.74], ["Si", -0.02, 2.77, 12.75], ["Si", 1.16, 0.72, 10.64], ["Si", 1.19, 3.34, 10.62], ["Si", 2.37, 1.3, 12.76], ["Si", -2.35, -5.4, 17.01], ["Si", -1.19, -7.41, 14.88], ["Si", -1.16, -4.81, 14.88], ["Si", -4.72, -10.91, 4.26], ["Si", -4.72, -5.4, 4.25], ["Si", 1.18, -3.34, 14.87], ["Si", 1.19, -0.7, 14.87], ["Si", -2.35, -6.83, 4.24], ["Si", -2.36, -1.3, 4.24], ["Si", -1.18, -3.36, 2.14], ["Si", -1.18, -0.7, 2.12], ["Si", -11.82, 5.42, 8.5], ["Si", -4.72, -9.51, 8.52], ["Si", -5.92, 0.73, 6.36], ["Si", -5.93, 3.36, 6.38], ["Si", -4.74, 1.31, 8.51], ["Si", -9.47, -5.41, 12.76], ["Si", -3.55, 4.77, 6.38], ["Si", -8.26, -4.81, 10.62], ["Si", -2.37, 5.4, 8.49], ["Si", -7.1, -1.34, 12.74], ["Si", -5.92, -3.34, 10.62], ["Si", -5.91, -0.74, 10.62], ["Si", -4.73, -2.76, 12.74], ["Si", -4.74, 2.77, 12.76], ["Si", -3.55, 0.71, 10.63], ["Si", -3.55, 3.37, 10.63], ["Si", -2.35, 1.3, 12.76], ["Si", -2.36, 6.82, 12.75], ["Si", -1.18, 4.82, 10.62], ["Si", -5.91, -4.79, 14.88], ["Si", 0.01, 5.4, 12.75], ["Si", -4.71, -1.34, 17.0], ["Si", -3.54, -3.35, 14.87], ["Si", -3.54, -0.72, 14.87], ["Si", -2.34, -2.76, 16.99], ["Si", -7.08, -1.3, 4.24], ["Si", -1.19, 0.7, 14.87], ["Si", -1.19, 3.37, 14.87], ["Si", -4.75, -2.78, 4.24], ["Si", -4.73, 2.77, 4.26], ["Si", -3.54, 0.71, 2.13], ["Si", -8.27, -8.86, 6.38], ["Si", -2.36, 1.29, 4.26], ["Si", -7.09, -5.41, 8.49], ["Si", -5.89, -7.45, 6.36], ["Si", -5.91, -4.82, 6.37], ["Si", -4.72, -6.83, 8.48], ["Si", -4.73, -1.33, 8.49], ["Si", -8.29, 4.78, 6.37], ["Si", -13.0, -4.8, 10.62], ["Si", -7.09, 5.39, 8.51], ["Si", -11.82, -1.33, 12.74], ["Si", -10.64, -3.35, 10.61], ["Si", -10.62, -0.74, 10.62], ["Si", -9.44, -2.76, 12.74], ["Si", -9.45, 2.76, 12.75], ["Si", -8.28, 0.73, 10.62], ["Si", -8.27, 3.37, 10.63], ["Si", -7.08, 1.32, 12.75], ["Si", -7.09, 6.84, 12.75], ["Si", -5.91, 4.79, 10.64], ["Si", -5.91, 7.45, 10.61], ["Si", -4.73, 5.41, 12.75], ["Si", -9.45, -1.35, 16.99], ["Si", -8.27, -3.38, 14.87], ["Si", -8.28, -0.72, 14.87], ["Si", -7.09, -2.75, 16.99], ["Si", -7.08, 2.74, 16.99], ["Si", -5.92, 0.69, 14.86], ["Si", -5.92, 3.37, 14.88], ["Si", -4.74, 1.28, 16.98], ["Si", -9.46, 2.77, 4.25], ["Si", -3.56, 4.78, 14.87], ["Si", -3.55, 7.46, 14.87], ["Si", -7.11, 1.34, 4.25], ["Si", -11.82, -5.43, 8.5], ["Si", -10.64, -7.44, 6.37], ["Si", -10.64, -4.81, 6.37], ["Si", -9.45, -6.83, 8.49], ["Si", -9.46, -1.34, 8.49], ["Si", -8.26, -3.34, 6.36], ["Si", -8.3, -0.74, 6.37], ["Si", -7.09, -2.75, 8.49], ["Si", -7.1, 2.74, 8.5], ["Si", -13.0, 0.76, 10.62], ["Si", -1.18, -4.8, 6.38], ["Si", -11.81, 1.32, 12.75], ["Si", -0.01, -1.34, 8.5], ["Si", -10.65, 4.77, 10.62], ["Si", -10.65, 7.44, 10.63], ["Si", -9.48, 5.38, 12.75], ["Si", 2.36, 2.74, 8.5], ["Si", -8.28, 8.86, 10.62], ["Si", -13.01, -0.77, 14.87], ["Si", -7.1, 9.48, 12.75], ["Si", 0.01, -5.41, 12.75], ["Si", -10.63, 0.73, 14.87], ["Si", -10.66, 3.34, 14.87], ["Si", -9.45, 1.33, 17.0], ["Si", -9.47, 6.83, 16.98], ["Si", -8.27, 4.82, 14.88], ["Si", -8.29, 7.44, 14.86], ["Si", -7.1, 5.42, 17.0], ["Si", -7.1, 10.9, 16.99], ["Si", -5.92, 8.87, 14.88], ["Si", -10.63, -0.73, 19.12], ["Si", -9.46, 5.41, 4.24], ["Si", -14.18, -1.33, 8.51], ["Si", -8.27, 0.71, 19.12], ["Si", -13.0, -0.76, 6.37], ["Si", -11.82, -2.76, 8.48], ["Si", -11.81, 2.74, 8.5], ["Si", -10.64, 0.75, 6.37], ["Si", -10.65, 3.37, 6.37], ["Si", -9.46, 1.33, 8.5], ["Si", -9.47, 6.84, 8.5], ["Ti", -1.19, -6.1, 10.63], ["Ti", -1.19, 2.03, 10.63], ["Ti", -2.39, -0.01, 8.5], ["Ti", -3.53, -6.12, 14.88], ["Ti", -1.17, -2.03, 14.86], ["Ti", -0.01, -0.01, 12.75], ["Ti", -5.9, -10.18, 6.39], ["Ti", 2.36, 4.07, 12.74], ["Ti", -3.53, -6.13, 6.36], ["Ti", -4.7, -8.15, 4.25], ["Ti", -1.2, -2.05, 6.38], ["Ti", -2.36, -4.09, 4.26], ["Ti", 1.18, 2.02, 6.39], ["Ti", 0.0, 0.0, 4.26], ["Ti", -3.54, 6.11, 10.62], ["Ti", -4.73, 4.08, 8.51], ["Ti", -5.9, -2.05, 14.86], ["Ti", -7.08, -4.09, 12.74], ["Ti", -4.72, -0.01, 12.74], ["Ti", -1.18, 6.11, 14.88], ["Ti", -2.37, 4.07, 12.74], ["Ti", -8.26, -6.12, 6.37], ["Ti", -4.71, -4.09, 17.0], ["Ti", -5.92, -2.04, 6.36], ["Ti", -7.08, -4.08, 4.25], ["Ti", -4.73, 0.0, 4.24], ["Ti", -5.89, -6.12, 10.61], ["Ti", -7.08, -8.15, 8.5], ["Ti", -3.56, -2.02, 10.62], ["Ti", -10.66, -2.04, 14.86], ["Ti", -11.82, -4.08, 12.74], ["Ti", -8.28, 2.02, 14.88], ["Ti", -9.46, 0.0, 12.75], ["Ti", -5.92, 6.11, 14.87], ["Ti", -7.1, 4.07, 12.76], ["Ti", -8.27, -2.02, 19.12], ["Ti", -4.74, 8.15, 12.74], ["Ti", -10.63, -2.02, 6.36], ["Ti", -7.09, 0.01, 16.99], ["Ti", -8.28, 2.03, 6.38], ["Ti", -4.73, 4.08, 17.0], ["Ti", -5.9, 6.1, 6.38], ["Ti", -7.09, 4.07, 4.25], ["Ti", -8.27, -2.04, 10.61], ["Ti", -5.92, 2.04, 10.63], ["Ti", 1.17, -2.04, 10.62], ["Ti", -0.01, -4.08, 8.51], ["Ti", -8.29, 10.2, 14.87], ["Ti", -9.47, 8.17, 12.75], ["Ti", -10.63, 2.05, 19.13], ["Ti", -13.01, 2.07, 6.37], ["Ti", -10.65, 6.11, 6.37], ["Ti", -7.12, 8.15, 17.0], ["Ti", -12.99, -2.07, 10.62], ["Ti", -14.18, -4.07, 8.5], ["Ti", -10.64, 2.03, 10.62], ["Ti", -9.46, 4.07, 8.5], ["Mo", -2.36, -8.16, 8.5], ["Mo", 0.0, 4.07, 8.49], ["Mo", -2.36, -4.09, 12.74], ["Mo", -3.56, -2.03, 2.13], ["Mo", -3.54, 2.04, 14.87], ["Mo", -3.55, 2.03, 6.39], ["Mo", -4.73, -4.08, 8.5], ["Mo", -9.44, -4.08, 8.49], ["Mo", -7.1, 0.0, 8.49], ["Mo", -11.84, 0.01, 16.99], ["Mo", -9.47, 4.07, 17.0], ["Mo", -11.81, -0.01, 8.49], ["Mo", -8.28, 6.11, 10.63]]}, "notes_on_the_results": {"doubts": ["In r²SCAN, PBEsol and LDA a higher range of η moves the value by over 20%."]}, "run_times": ["relaxations with the learned potential PET-MAD, and not DFT, 4 runs (210 atoms): 29 to 32 s each on 4 vCPUs (AMD EPYC, Intel Xeon).", "PBEsol relaxation, in VASP, 4 runs (210 atoms): 601 to 1,805 s each on 32 vCPUs (AMD EPYC, Intel Xeon).", "r²SCAN single point with optical matrix elements, in VASP, 6 runs (210 atoms): 1,912 to 2,865 s each on 32 vCPUs (AMD EPYC, Intel Xeon).", "PBEsol single point with optical matrix elements, in VASP, 6 runs (210 atoms): 1,251 to 2,320 s each on 32 vCPUs (AMD EPYC, Intel Xeon).", "LDA single point with optical matrix elements, in VASP, 6 runs (210 atoms): 875 to 2,411 s each on 32 vCPUs (AMD EPYC, Intel Xeon)."]}